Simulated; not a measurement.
{"formula": "LaZnGe", "space_group": "P6_3/mmc", "property": "optical response and colour of a metal", "method": {"name": "r²SCAN", "program": "dft", "known_error": "In our tests on 21 metals, its reflectance near 633 nm missed the measured one by 4 percentage points in the median, but by 19 to 28 in copper, TiN and AuAl₂, and in an earlier test by 38 in VN."}, "notes": ["The spectrum is that of independent particles, without local fields or spin–orbit coupling. The free electrons' damping isn't calculated, but taken as 0.1 eV. The transitions between bands are smeared by 0.1 eV, and their lifetimes, which would smooth peaks and dips, are left out.", "A reflectance is a flat surface's at normal incidence, and the colour is that of its mirror reflection in daylight. They and ε are means over polarisations. The film is free-standing and has that mean ε, and the sunlight is AM1.5G. The sphere is far smaller than the wavelength, and a value for a range is a mean over photon energy.", "r²SCAN misplaces the f levels of La, so the transitions from or to them are unreliable.", "The lowest plasmon is taken as the first energy at which ε₁ rises through zero with an ε₂ under 2, or under 5 if that zero is sharp. The strongest peak of energy loss can lie far higher. Over 8 eV ε₁ often grazes zero, so the plasmon can be many eV wide, and another zero could have counted. Its energy hasn't been tested against measurement."], "values": {"unscreened_plasma_energy_of_free_electrons_eV": 1.99, "least_unscreened_plasma_energy_over_polarisations_eV": 1.55, "polarisation_of_plasmon_and_onset": "across c", "lowest_plasmon_eV": 13.15, "interband_onset_eV": null, "reflectance_percent": {"450 nm": 44, "550 nm": 44, "633 nm": 53, "650 nm": 54}, "permittivity_at_633_nm": {"ε1": 2.0, "ε2": 21}, "interband_ε2": {"0.5 eV": 3.7, "0.75 eV": 39, "1 eV": 14, "1.25 eV": 14, "1.5 eV": 22, "2 eV": 20, "3 eV": 16, "5 eV": 10}, "colour_CIELAB": {"L*": 74, "a*": 5, "b*": 2, "C*": 5}, "sunlight_absorbed_by_an_opaque_piece_percent": 50, "daylight_through_a_10_nm_film_percent": 28, "width_of_hyperbolic_range_eV": 0.0, "absorption_of_a_small_sphere_in_water_um2_per_um3": {"400 to 700 nm": 13, "700 to 1350 nm": 3.8}, "mean_interband_ε2_from_800_to_2500_nm": 20}, "structure": {"cell": {"a": 4.312, "c": 17.263}, "sites": [["La", "2a", 0, 0, 0], ["La", "2b", 0, 0, 0.25], ["Zn", "4f", "1/3", "2/3", 0.1412], ["Ge", "4f", "1/3", "2/3", 0.6164]], "relaxed_in": "r²SCAN", "starting_structure": "a calculated one from the Alexandria database"}, "ground_state": {"method": "r²SCAN", "program": "dft", "energy_above_hull_meV_per_atom": 0, "magnetic_order": "none"}, "notes_on_the_results": {"notes": ["The free electrons' plasma energy is 1.99 eV (2.2 across c and 1.6 along c). The plasmon is given for light polarised across c, where the crystal conducts best. That polarisation's ε₁ first rises through zero at 0.38 eV, but with an ε₂ of 9.1 that is too damped to count as a plasmon. The lowest zero that is sharp, or has little loss, is the plasmon at 13.15 eV.", "Up to 8 eV, the mean ε₂ of the transitions between bands has local peaks of 39 at 0.8 eV and 30 at 1.7 eV. For light polarised across c, the ε₂ of the transitions between bands is already over 1 at 0.3 eV, the lowest energy that is looked at, so no onset is given. A clear window, in which it stays under 1 just above the plasmon, is looked for only where the plasmon lies under 5 eV.", "At 633 nm, depending on the polarisation, it reflects 55% across c and 49% along c, a contrast of 6 points.", "The absorption of a small sphere of it in water has no strong, clear peak between 0.5 and 5 eV, but rises to 52 μm² per μm³ by 5 eV. The sphere's plasmon needs ε₁ near −3.5 and a small ε₂.", "From 3.14 eV to 5.01 eV, ε₁ is negative for one polarisation and positive for another, and that is the widest of several such stretches. But to count as hyperbolic it has to be larger in size than ε₂ in both, and no such range is 0.05 eV wide. Within that stretch it comes nearest at 4.30 eV, where ε is −2.4 + 9.6i across c and 2.3 + 9.3i along c."]}, "run_times": {"this_property": ["r²SCAN single point with independent-particle optics (12 atoms, 300 k-points, 202 bands, k·p interpolation between the k-points): 2.9 min on 4 vCPUs (AMD EPYC)."]}}